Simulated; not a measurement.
{"formula": "Sr2In2O5", "space_group": "Ima2", "property": "point defect", "of": {"defect": "interstitial In"}, "method": {"name": "DD-RSH-CAM supercell at one k-point, with the atoms held where r²SCAN left them after a search in PBEsol, and corrected for its size", "program": "VASP 6.6.1, with our DFT code for the band gap and the permittivities, and pydefect 0.10.1 for the correction", "known_error": "This sort of defect wasn't checked systematically, but donors' levels deeper than 0.1 eV were 0.4 eV from measured ones on average, and anion vacancies' 0.2 eV."}, "notes": ["Charges from +3 to +1 were calculated, in a supercell of 90 atoms whose images lie 12.2 Å apart. There, at one mean-value k-point, away from Γ, VASP relaxed nine defect structures with PBEsol, and then, with r²SCAN, the best at each charge that the defect held. A relaxation stops, often at its first step in the second functional, once it is predicted to gain under 4 meV more in the first or 8 meV in the second, and that gain is counted. One that runs out of steps may have up to 50 meV left. The size correction (after Kumagai and Oba) uses a static permittivity of 11.4 to 15.8 by axis.", "VASP then ran DD-RSH-CAM on four of the defect's structures and on the perfect cell, with the atoms held. Those are the states that were stable in r²SCAN or might become so, and the hybrid hasn't tested any other charge. The valence-band top is the perfect cell's highest level, moved by r²SCAN's step from its k-point to the true top, and the gap of 3.6 eV is DD-RSH-CAM's by our DFT code. DD-RSH-CAM's share of exact exchange falls from 100% at short range to 26% at long range, which is the inverse of the crystal's electronic permittivity, and is half way between at 0.4 Å.", "Only its likeliest places were calculated, so a lower one may have been missed. Only the nearest neighbours are listed, so longer bonds may be left out.", "The remaining notes are on the crystal's structure and ground state.", "The gap of an oxide of Zn, Cd, In or tetravalent Sn in r²SCAN is often half the real one."], "caution": "Some of these results are doubtful; see the notes after them.", "values": {"host_band_gap_eV": 3.56, "stable_charges": [3, 1, 0], "further_charges_may_be_stable": true, "transition_levels": [{"charges": "+3/+1", "above_valence_band_eV": 2.65, "below_conduction_band_eV": 0.91}, {"charges": "+1/0", "above_valence_band_eV": 3.53, "below_conduction_band_eV": 0.03, "kind": "shallow donor"}]}, "structure": {"cell": {"a": 15.862, "b": 6.066, "c": 5.837}, "sites": [["Sr", "8c", 0.107, 0.025, 0], ["In", "4a", 0, 0, 0.4866], ["In", "4b", 0.25, 0.5634, 0.028], ["O", "4b", 0.25, 0.6178, 0.3858], ["O", "8c", 0.0161, 0.7442, 0.2403], ["O", "8c", 0.1385, 0.0782, 0.4436]], "relaxed_in": "r²SCAN", "starting_structure": "a measured one from the Crystallography Open Database"}, "ground_state": {"method": "r²SCAN", "program": "our DFT code", "energy_above_hull_meV_per_atom": 46, "magnetic_order": "none"}, "notes_on_the_results": {"notes": ["As the Fermi level rises through the gap, the defect's charge goes from +3 to +1, then 0. (+3/+1) lies 2.65 eV above the valence-band top and 0.91 eV below the conduction-band bottom. It takes more than one electron at once, but there the charge +2 lies 0.05 eV higher, so near that a negative U isn't shown. (+1/0) is shallow: no supercell had that charge, and a hydrogen-like model with a calculated band mass of 0.33 free-electron masses binds it by roughly 0.027 eV. No negative state was found to be stable in the gap.", "Counting from the valence-band top, the study from r²SCAN's energies, in HSE06's gap of 2.3 eV, has (+3/+2) at 1.39 eV; (+2/+1) unsettled at 1.99 eV; (+1/0) shallow, about 0.027 eV from the conduction-band bottom by a hydrogen-like model. That puts (+3/+2) 0.91 eV below HSE06's conduction-band bottom. That study's energy at a charge of +2 isn't plain r²SCAN's, whose self-interaction tends to spread a carrier. The trapped electron's energy is taken from its orbital, as calculated in the same structure without that carrier. Not all of that study's levels are settled.", "At a charge of +3, it has 5 O at 2.13 to 2.18 Å, and one In atom has moved 1.3 Å away from it. At a charge of +1, it has 2 O at 2.18 Å, and one In atom has moved 0.8 Å away from it.", "With self-interaction taken out, the study in r²SCAN traps an electron 0.91 eV from the conduction-band bottom, at a charge of +2. Methods can differ by half an eV or more on such a carrier, even on one structure.", "No run was made at a charge of 0, so a deeper state there isn't ruled out. No run was made at a negative charge, since the search stops where PBEsol shows no level of the defect's own for more electrons, so such a state isn't ruled out.", "A shallow level's depth isn't the hybrid's own, since the model takes its mass and permittivity from the study in r²SCAN. In our tests on nine oxides of Zn, Cd or main-group metals, DD-RSH-CAM's gap was always wider than the measured one, by 0.7 eV on average. So this gap may be too wide, and levels may lie nearer one edge or both than is given."]}, "run_times": {"this_property": ["Our DFT code, r²SCAN DFPT permittivity and Born charges with their ground state (18 atoms, 120 k-points, further k-points of its own for the field's response): 5.2 min on 4 vCPUs (Intel Xeon 6975P-C).", "Our DFT code, RPA@r²SCAN dielectric matrix at one q-point with its ground state (18 atoms, 4 k-points, 1,172 empty bands, 150 eV screening cutoff): 31 s on 16 vCPUs (AMD EPYC).", "Our DFT code, DD-RSH-CAM single point (18 atoms, 64 k-points): 4.8 min on 16 vCPUs (Intel Xeon).", "Our DFT code, r²SCAN single point (18 atoms, 32 k-points): 14 s on 4 vCPUs (Intel Xeon 6975P-C).", "Our DFT code, HSE06 single point (18 atoms, 64 k-points): 2.0 min on 16 vCPUs (AMD EPYC).", "Our DFT code, r²SCAN single point with band energies (18 atoms, 64 k-points, bands at 4 k-points): 25 s on 4 vCPUs (Intel Xeon).", "Our DFT code, r²SCAN DFPT Γ-point phonons, permittivity and Born charges with their ground state (18 atoms, 120 k-points, further k-points of its own for the field's response): 1.8 min on 16 vCPUs (AMD EPYC).", "pydefect, finite-size charge corrections, 21 runs: 2 to 4 s each on 4 vCPUs, summing to 49 s.", "Its runs, timed or not, include those on the perfect crystal, and the semilocal search for the defect's structures."]}}